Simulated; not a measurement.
{"formula": "TlInTe2", "space_group": "I4/mcm", "property": "sound speeds, the Debye temperature, and rough estimates of the thermal conductivity", "method": {"name": "Christoffel's equation for sound, starting from the crystal as relaxed in MS2", "program": "VASP 6.6.1", "run_in": "MS2", "by_quantity": ["Debye temperature, longitudinal speed of sound, transverse speed of sound: MS2, from the elastic constants"], "in_general": "The elastic constants, from strained cells in the ground state's own method, give the speeds and the Debye temperature. Cahill's model gives the conductivity of a glass, and Slack's formula a rough one for the crystal, with no scattering calculated and the anharmonicity guessed from Poisson's ratio. In our test on 51 measured crystals, with r²SCAN's elastic constants, Slack's was typically off by a factor of 2.6, either way. The ground state's own program gives the stresses. Our own scripts fit the elastic constants to them, and apply the published formulas."}, "structure": {"cell": {"a": 8.461, "c": 7.164}, "sites": [["Tl", "4a", 0, 0, 0.25], ["In", "4b", 0, 0.5, 0.25], ["Te", "8h", 0.1828, 0.6828, 0]], "relaxed_in": "MS2", "starting_structure": "a measured one from the Crystallography Open Database"}, "values": {"longitudinal_sound_speed_of_a_polycrystal_in_km/s": 2.44, "shear_sound_speed_of_a_polycrystal_in_km/s": 1.43, "Debye_mean_of_the_sound_speeds_in_km/s": 1.58, "highest_sound_speed_in_any_direction_in_km/s": 2.81, "lowest_sound_speed_in_any_direction_in_km/s": 1.23, "acoustic_impedance_of_a_polycrystal_in_MRayl": 18.2, "Debye_temperature_from_the_elastic_constants_in_K": 148, "least_lattice_thermal_conductivity_at_300_K_by_Cahill's_model_in_W/(m_K)": 0.29, "lattice_thermal_conductivity_at_300_K_by_Slack's_formula_in_W/(m_K)": 1.9}, "notes_on_the_results": {"notes": ["Sound, from the elastic constants by VASP's MS2: in a polycrystal 2.44 km/s lengthwise and 1.43 in shear, from a bulk modulus of 23.9 GPa, a shear modulus of 15.3 GPa and a density of 7.44 g/cm³. Its acoustic impedance is 18.2 MRayl.", "The three waves' speeds in km/s are 2.24, 1.49 and 1.39 along a; 2.81, 1.49 and 1.49 along c. Over all directions they range from 1.23 to 2.81.", "Debye temperature: 148 K, from a mean speed of 1.58 km/s, which is over the single crystal's directions and weights the slowest waves most.", "Cahill's model gives 0.29 W/(m K) at 300 K for the conductivity that its lattice would have as a glass, which is roughly the least that it could have.", "Slack's formula gives 1.9 W/(m K) at 300 K, for 8 atoms in the primitive cell and a Grüneisen parameter of 1.44, which is only guessed from Poisson's ratio, 0.24. No scattering of phonons was calculated."]}, "run_times": {"this_calculation": ["The learned potential PET-OMat, finite-difference Hessian to precondition DFT's relaxation, 5 runs (8 atoms): 9 to 16 s each on 4 vCPUs, summing to 61 s.", "VASP, MS2 relaxation in a fixed cell for the elastic constants, 5 runs (8 atoms, 192 k-points): from 1.8 min (1 step) to 10 min (4 steps) on 16 vCPUs, summing to 34 min.", "Together these used 9.1 vCPU-hours."]}}